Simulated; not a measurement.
{"material": "amorphous Hf₂La₂O₇ on GaN", "family": "amorphous insulators on GaN and silicon carbide", "design": {"channel": "GaN", "host": "Hf", "guest": "La", "share": 0.5, "nitrogen": 0}, "what": "one cell of amorphous Hf₂La₂O₇", "formula": "Hf18La18O63", "method": "Quenched from the melt with the learned potential PET-MAD, which also gave the vibrations, and relaxed with its cell in r²SCAN (our DFT code). The gap with vibrations is from one snapshot, so its difference from the gap at rest is noisy. A gap is at Γ. It passes over one filled level for every 20 anions, and up to as many empty ones that are spread over fewer than ten atoms. The optical permittivity is from r²SCAN in VASP.", "check_against_measurements": {"summary": "Barriers for holes were compared with 18 photoemission values from three groups, mostly of simple oxides on GaN. A change of insulator within one group's values was 0.63 eV off, against 1.03 eV for predicting no change, but among the metal oxides alone it was hardly better than predicting no change. Barriers for electrons failed the same check (1.6 eV off, no better than no change), and oxynitrides, the interface's own dipole and the other properties are unchecked.", "properties": {"barrier for holes": {"bar": "missed, with an error in a change of 0.63 eV, where 0.5 was allowed and predicting no change gives 1.03", "least_change_taken_as_resolved": "0.65 eV"}}, "failed": {"barrier for electrons": "an error in a change of 1.63 eV, against a bar of 0.50 and 1.60 for predicting no change"}}, "known_limit": "Against 12 measured cases on GaN and SiC, ten of this method's conduction edges were within about 0.8 eV, as often high as low. MgO's was about 3 eV too low, and that of an oxide of Al and Ti 1.5 eV too high. So a change in the barrier for electrons between insulators was no better than predicting none.", "caveats": ["By our own rule, a cell is partly crystallised if its cations' strongest Bragg peak is over half a perfect crystal's. Glassy ones have 0.15 to 0.4 of it, and some lie between.", "The hybrid's gaps of these glasses can miss those of real films by about 2 eV either way. Silica's is 9.9 eV against a measured 8.9 (Afanas'ev and Stesmans, 2000), and MgO's barriers on GaN are 2.3 eV for holes and 0.1 for electrons, against a measured 1.2 and 2.8 (Supardan and colleagues, 2019)."], "quench_ps": 13.8, "partly_crystallised": true, "density_g_cm3": 7.406, "optical_permittivity_zz": 4.053, "gap_ev": {"r2scan": 4.274, "hse06": 5.352, "dielectric_dependent_pbe0": 6.068, "dielectric_dependent_pbe0_with_vibrations": 5.652}, "cations": {"Hf": {"anions_around": 5.889, "median_bond_angstrom": 2.08}, "La": {"anions_around": 7.222, "median_bond_angstrom": 2.493}}, "largest_force_left_ev_angstrom": 0.038, "structure_from_learned_potential": {"lattice_angstrom": [[11.485, 0.0, 0.0], [0.0, 11.485, 0.0], [0.0, 0.0, 11.485]], "sites_fractional": [["O", 0.1312, 0.0699, 0.9553], ["Hf", 0.7515, 0.5244, 0.1637], ["Hf", 0.7255, 0.6929, 0.603], ["Hf", 0.7766, 0.7774, 0.1811], ["O", 0.219, 0.2762, 0.4712], ["O", 0.5193, 0.2303, 0.9605], ["O", 0.3438, 0.8293, 0.7368], ["Hf", 0.5681, 0.253, 0.2636], ["Hf", 0.718, 0.6117, 0.8806], ["La", 0.1805, 0.8449, 0.4693], ["O", 0.8712, 0.16, 0.0456], ["O", 0.0933, 0.8671, 0.6714], ["Hf", 0.0947, 0.0852, 0.1287], ["La", 0.5701, 0.4392, 0.5757], ["O", 0.0351, 0.3752, 0.8134], ["O", 0.0922, 0.6656, 0.1207], ["O", 0.777, 0.9211, 0.2861], ["O", 0.3464, 0.6987, 0.5157], ["La", 0.2389, 0.321, 0.2598], ["O", 0.6219, 0.4044, 0.1752], ["La", 0.5034, 0.6829, 0.36], ["Hf", 0.0856, 0.7985, 0.0124], ["O", 0.8643, 0.8109, 0.6003], ["O", 0.2496, 0.8346, 0.9682], ["O", 0.4183, 0.9584, 0.1079], ["La", 0.7075, 0.1613, 0.6853], ["O", 0.8674, 0.6528, 0.2535], ["La", 0.9448, 0.5294, 0.4131], ["O", 0.758, 0.2118, 0.2669], ["Hf", 0.879, 0.4146, 0.6996], ["O", 0.4912, 0.1012, 0.3325], ["O", 0.1336, 0.6291, 0.3807], ["La", 0.2244, 0.9877, 0.7886], ["O", 0.66, 0.6004, 0.4715], ["O", 0.0315, 0.3527, 0.3259], ["O", 0.2679, 0.8151, 0.2769], ["O", 0.543, 0.8623, 0.9503], ["Hf", 0.2641, 0.557, 0.4942], ["O", 0.7235, 0.779, 0.7963], ["O", 0.8192, 0.0701, 0.5411], ["O", 0.9568, 0.8246, 0.897], ["O", 0.3559, 0.4655, 0.6129], ["La", 0.6469, 0.9747, 0.4375], ["O", 0.871, 0.4172, 0.0749], ["O", 0.8226, 0.4321, 0.2928], ["O", 0.6406, 0.586, 0.7181], ["Hf", 0.8003, 0.0615, 0.1768], ["O", 0.8657, 0.5439, 0.8327], ["O", 0.0362, 0.981, 0.4672], ["Hf", 0.9474, 0.9683, 0.6176], ["O", 0.1277, 0.6423, 0.8825], ["O", 0.3964, 0.6659, 0.1554], ["La", 0.1778, 0.3502, 0.6706], ["O", 0.0361, 0.9201, 0.1239], ["O", 0.3282, 0.387, 0.8702], ["O", 0.5327, 0.3096, 0.4222], ["O", 0.2337, 0.4844, 0.1254], ["O", 0.6336, 0.1132, 0.1215], ["O", 0.3096, 0.9938, 0.4497], ["Hf", 0.9168, 0.2993, 0.2075], ["O", 0.7802, 0.919, 0.0618], ["O", 0.643, 0.6722, 0.2073], ["O", 0.7471, 0.3491, 0.6081], ["O", 0.4127, 0.0568, 0.86], ["O", 0.815, 0.2851, 0.8161], ["La", 0.438, 0.4671, 0.0514], ["La", 0.7095, 0.289, 0.988], ["La", 0.3085, 0.6343, 0.7711], ["La", 0.528, 0.8927, 0.7353], ["O", 0.8713, 0.0182, 0.7796], ["Hf", 0.4063, 0.7881, 0.0288], ["La", 0.3974, 0.169, 0.5192], ["O", 0.4197, 0.2997, 0.1835], ["Hf", 0.2313, 0.6391, 0.2281], ["O", 0.3342, 0.5243, 0.3359], ["Hf", 0.5301, 0.0404, 0.9935], ["O", 0.9921, 0.366, 0.5752], ["Hf", 0.4115, 0.2412, 0.8228], ["O", 0.7883, 0.6734, 0.0325], ["O", 0.5218, 0.274, 0.6984], ["Hf", 0.3701, 0.9733, 0.2809], ["O", 0.509, 0.8708, 0.3257], ["O", 0.5509, 0.0496, 0.6032], ["O", 0.6623, 0.0354, 0.8677], ["O", 0.6425, 0.489, 0.9731], ["O", 0.0482, 0.122, 0.6698], ["O", 0.9628, 0.123, 0.2512], ["La", 0.0221, 0.1846, 0.4626], ["O", 0.1445, 0.5769, 0.6278], ["O", 0.6099, 0.8153, 0.5591], ["O", 0.2895, 0.1788, 0.7087], ["La", 0.9875, 0.1784, 0.8638], ["La", 0.9989, 0.6918, 0.7287], ["Hf", 0.7955, 0.9073, 0.8891], ["O", 0.0763, 0.2718, 0.1065], ["O", 0.4293, 0.6456, 0.9259], ["O", 0.2335, 0.0957, 0.2273], ["O", 0.8702, 0.5732, 0.6042], ["La", 0.0681, 0.4813, 0.996]]}, "structure_after_r2scan": {"lattice_angstrom": [[11.866, 0.313, -0.117], [0.313, 10.954, -0.139], [-0.117, -0.139, 11.605]], "sites_fractional": [["O", 0.099, 0.0119, 0.9646], ["Hf", 0.7499, 0.5119, 0.1569], ["Hf", 0.7427, 0.6944, 0.6219], ["Hf", 0.7809, 0.7774, 0.1639], ["O", 0.241, 0.3369, 0.4646], ["O", 0.4955, 0.2388, 0.9792], ["O", 0.3352, 0.8491, 0.7012], ["Hf", 0.5695, 0.2547, 0.2822], ["Hf", 0.6297, 0.6487, 0.8801], ["La", 0.2103, 0.8511, 0.495], ["O", 0.8423, 0.194, 0.0598], ["O", 0.101, 0.8578, 0.6786], ["Hf", 0.0932, 0.0576, 0.1372], ["La", 0.5781, 0.4481, 0.6066], ["O", 0.0117, 0.4107, 0.7908], ["O", 0.1246, 0.6625, 0.1018], ["O", 0.7698, 0.917, 0.277], ["O", 0.3573, 0.6781, 0.5233], ["La", 0.244, 0.3057, 0.2591], ["O", 0.6281, 0.3898, 0.1779], ["La", 0.5135, 0.6659, 0.3711], ["Hf", 0.1008, 0.8041, 0.9949], ["O", 0.8797, 0.8069, 0.6211], ["O", 0.2666, 0.8345, 0.9557], ["O", 0.4346, 0.952, 0.1145], ["La", 0.707, 0.1437, 0.703], ["O", 0.8753, 0.6408, 0.2229], ["La", 0.9604, 0.5318, 0.394], ["O", 0.7291, 0.1624, 0.3281], ["Hf", 0.8614, 0.4125, 0.6856], ["O", 0.4856, 0.1054, 0.3386], ["O", 0.1468, 0.6215, 0.3815], ["La", 0.227, 0.9974, 0.7949], ["O", 0.6632, 0.5903, 0.4969], ["O", 0.0532, 0.378, 0.2856], ["O", 0.2764, 0.816, 0.2967], ["O", 0.538, 0.8482, 0.9343], ["Hf", 0.2782, 0.5236, 0.4885], ["O", 0.7102, 0.7876, 0.7812], ["O", 0.8157, 0.0544, 0.5571], ["O", 0.9576, 0.7971, 0.8982], ["O", 0.3766, 0.4494, 0.625], ["La", 0.6481, 0.9787, 0.4304], ["O", 0.8808, 0.437, 0.0583], ["O", 0.8323, 0.4051, 0.2808], ["O", 0.5363, 0.6543, 0.7244], ["Hf", 0.7882, 0.0729, 0.1802], ["O", 0.7376, 0.5451, 0.7487], ["O", 0.034, 0.0089, 0.4912], ["Hf", 0.9614, 0.9689, 0.6366], ["O", 0.1526, 0.6471, 0.8721], ["O", 0.3954, 0.6674, 0.1542], ["La", 0.1472, 0.3295, 0.653], ["O", 0.06, 0.8885, 0.1469], ["O", 0.3055, 0.394, 0.887], ["O", 0.5333, 0.3284, 0.4352], ["O", 0.2502, 0.4695, 0.1333], ["O", 0.6299, 0.1195, 0.1245], ["O", 0.3135, 0.0111, 0.4503], ["Hf", 0.9437, 0.313, 0.1686], ["O", 0.8194, 0.9339, 0.0646], ["O", 0.6552, 0.6691, 0.2047], ["O", 0.7531, 0.3164, 0.5924], ["O", 0.4099, 0.0654, 0.8651], ["O", 0.8142, 0.2886, 0.8134], ["La", 0.4414, 0.4585, 0.0736], ["La", 0.6858, 0.2942, 0.9672], ["La", 0.3373, 0.632, 0.75], ["La", 0.5215, 0.8901, 0.7147], ["O", 0.8706, 0.0148, 0.7947], ["Hf", 0.411, 0.7865, 0.0284], ["La", 0.4027, 0.1896, 0.5195], ["O", 0.4248, 0.2987, 0.1998], ["Hf", 0.2395, 0.6432, 0.2345], ["O", 0.3523, 0.5273, 0.3316], ["Hf", 0.5274, 0.043, 0.9956], ["O", 0.9754, 0.3471, 0.5528], ["Hf", 0.4071, 0.2555, 0.8276], ["O", 0.7462, 0.7291, 0.9943], ["O", 0.5507, 0.2982, 0.7606], ["Hf", 0.3744, 0.9694, 0.2887], ["O", 0.5084, 0.8619, 0.3375], ["O", 0.5497, 0.0677, 0.6017], ["O", 0.6627, 0.0367, 0.8881], ["O", 0.6538, 0.5049, 0.9898], ["O", 0.0608, 0.1203, 0.7179], ["O", 0.9561, 0.1293, 0.238], ["La", 0.9049, 0.1862, 0.4435], ["O", 0.1604, 0.5567, 0.6175], ["O", 0.6343, 0.8236, 0.5567], ["O", 0.3013, 0.1888, 0.7015], ["La", 0.9742, 0.1843, 0.8853], ["La", 0.0199, 0.6716, 0.7217], ["Hf", 0.8013, 0.8876, 0.8961], ["O", 0.0799, 0.2492, 0.0709], ["O", 0.4584, 0.6304, 0.9324], ["O", 0.2366, 0.0827, 0.2167], ["O", 0.8858, 0.5698, 0.5908], ["La", 0.1238, 0.4797, 0.98]]}, "run_times": ["r²SCAN and HSE06 on the channel's crystal in our DFT code (4 atoms): 11 s on 16 vCPUs (Intel Xeon).", "melt, quench and vibrations of the glass with PET-MAD, 6 runs (99 atoms): 818 to 2,254 s each on 4 vCPUs (AMD EPYC, Intel Xeon).", "r²SCAN relaxation of the glass in our DFT code, 6 runs (99 atoms): 129 to 934 s each on 16 vCPUs (AMD EPYC, Intel Xeon).", "levels of the glass in our DFT code, once with HSE06 and twice with dielectric-dependent PBE0, 6 runs (99 atoms): 466 to 1,230 s each on 16 vCPUs (AMD EPYC, Intel Xeon).", "melt and quench of the insulator on the channel with PET-MAD, 10 runs (276 atoms): 660 to 1,220 s each on 16 vCPUs (AMD EPYC, Intel Xeon).", "r²SCAN relaxation of the stack in our DFT code, 10 runs (366 atoms): 418 to 2,090 s each on 16 vCPUs (AMD EPYC, Intel Xeon)."]}